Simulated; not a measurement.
{"material": "amorphous HfO₂", "defect": "interstitial Ag", "method": "These results are calculated by density functional theory, in the hybrid HSE06 unless a key names another functional. The film is modelled by 6 periodic cells, with no surface, which were chosen from 12 for a low energy and a wide gap. First the learned potential PET-MAD-S 1.6 quenched them from the melt at about 70 K/ps, with springs to keep hot anions from pairing. r²SCAN then aged each by keeping whichever of over 100 local disturbances lowered it, and r²SCAN+rVV10 relaxed it to zero stress. Plain r²SCAN then relaxed its atoms once more. Each site is a random hollow of a cell. The film only relaxes about the defect, and isn't melted or annealed with it, so an impurity that was there during growth may be bonded otherwise. The search can move the defect by a bond or more, and to another place at each charge. Our plane-wave PAW DFT code relaxed each charge at fixed volume and spin, first in r²SCAN (500 eV) from distorted starts and from the neighbouring charges' structures, and then in HSE06 (450 eV) from the best of those, and at some sites also from the bond that two holes make in the cell with nothing added, at Γ. Spin–orbit coupling and zero-point motion are left out. Charged cells have Kumagai and Oba's correction, and vertical levels that of Gake et al., both in our own code, with the film's dielectric constants from perturbation theory in r²SCAN, at Γ in one to three of its cells. A carrier that is trapped away from the defect gets a point charge of its own, even in a neutral cell. Where such a neutral has one pair and no spin, the defect's point charge is shifted by the dipole of the ions' moves. With a distant carrier the correction is rough, and can be off by more than the error stated below.", "known_error": "In our tests, mostly on vacancies, H and main-group guests in oxides and nitrides, a site's thermodynamic level in HSE06 moved by 0.05 eV in VASP at the same structures (root mean square), by 0.2 in a cell four times as large, and by 0.2 with 60% more starts, which moved a mean of six sites by 0.1. Most hardly moved, and a few by 1 eV or more. Those starts moved HSE06's vertical levels by 0.4 eV, and formation energies in both HSE06 and r²SCAN by 0.2, apart from two sites in Si₃N₄. Where we compared them, HSE06's gaps of such cells lay from about 1.5 eV under measured ones (SiO₂ and AlN) to about 1 over (Nb₂O₅), so whether a level near an edge is in a real film's gap isn't settled.", "check_against_measurements": "In HSE06, eleven vertical levels in amorphous oxides were 0.9 eV from measured absorption, photoemission and detrapping energies (root mean square), which misses our bar of 0.6, though an absorption also has the attraction that these leave out. The error in a change was 1.2 eV, against 2.1 for predicting none. HSE06's thermodynamic levels in two silicate glasses failed against redox potentials in melts: under 80% of pairs were in order, and changes were worse than predicting none. A melt compensates each charge and these cells don't, and the errors follow the defect's charge, by about 1 eV for each unit.", "definitions": "A level is the Fermi level at which two relaxed charges are equal in energy, whatever barrier lies between them. A vertical level keeps the atoms of its first charge, and has no attraction between electron and hole. Each method's edges are its own highest filled and lowest empty levels of the same cell with nothing added. They can be tail states, and they and the film's own traps can lie on the miscoordinated atoms that a fast quench leaves. U is the level at which a charge gains an electron less that at which it loses one. It is given only at sites where every carrier is on or beside the defect, and the spin on the Ag changes in both steps with no bond between anions made or broken, so its mean needn't be the difference of the mean levels. A carrier counts as spread if under about half of it lies in a sphere of 15 atoms' volume. So small a cell can't hold a shallow, hydrogen-like state. A state with no unpaired electron is spin-restricted. Each method has its own state of each charge, which is the lowest that it found before any correction, except that one with a spread carrier has to be 0.7 eV lower to count, and one with a carrier trapped elsewhere 0.5 eV. Charges that weren't tried can be lower, as the film itself can trap further carriers. A bond is any contact within 0.45 Å of the covalent radii's sum that no third atom bridges at over 80°. But two cations, or two anions, that have two N or O neighbours in common count as bonded only if they share a filled orbital near the gap. Formation energies have the Fermi level at the method's own valence edge, and exchange atoms with fcc Ag. They leave out what the glass itself gained, where undoing the defect shows a gain. If the Ag held all the change, its formal valence would be the charge. An atom's spin or share is that in its Voronoi cell. Where a state lists contacts between the film's cations, two that have an N or O neighbour in common appear only if they share a filled orbital near the gap. A real bond can be missing from that list.", "charges_tried": ["+3", "+2", "+1", "0", "−1"], "site": "6 of 6", "place_angstrom": [5.56, 1.5, 1.45], "the_host_cells_atoms_by_number_of_bonds_in_r2scan": {"Hf": {"5": 1, "6": 12, "7": 19, "8": 4}, "O": {"2": 3, "3": 42, "4": 25, "5": 2}}, "structure_before_relaxing_made_from_the_r2scan_host": {"lattice_angstrom": [[11.318, 0.218, -0.187], [0.216, 10.967, -0.018], [-0.187, -0.018, 10.689]], "positions_angstrom": {"Hf1": [10.1, 7.27, 6.88], "Hf2": [10.08, 7.34, -0.16], "Hf3": [4.22, 4.71, 1.27], "Hf4": [3.18, 8.56, 7.41], "Hf5": [4.3, 5.72, 5.97], "Hf6": [0.74, 1.91, 9.26], "Hf7": [3.31, 7.65, 10.53], "Hf8": [9.92, 6.94, 3.65], "Hf9": [4.31, 1.42, 3.61], "Hf10": [8.03, 4.73, 6.18], "Hf11": [7.99, 10.23, 10.1], "Hf12": [1.18, 5.61, 9.34], "Hf13": [7.8, 1.91, 4.42], "Hf14": [5.63, 3.45, 8.88], "Hf15": [8.94, 9.8, 5.06], "Hf16": [10.22, 3.78, 3.94], "Hf17": [-0.33, 9.79, 8.67], "Hf18": [8.78, 4.35, 9.51], "Hf19": [6.71, 10.39, 2.45], "Hf20": [6.57, 7.14, 8.35], "Hf21": [2.04, 3.28, 3.38], "Hf22": [1.45, 6.5, 2.17], "Hf23": [1.15, 5.49, 5.66], "Hf24": [7.9, 4.55, 2.11], "Hf25": [3.75, 8.6, 3.21], "Hf26": [6.62, 7.55, 4.53], "Hf27": [10.22, 2.08, 1.03], "Hf28": [1.9, 0.21, 1.03], "Hf29": [3.78, 1.9, 6.77], "Hf30": [4.54, -0.04, 9.56], "Hf31": [0.54, 1.5, 5.99], "Hf32": [6.94, 7.34, 1.05], "Hf33": [6.18, 10.42, 6.59], "Hf34": [1.08, 9.06, 5.13], "Hf35": [10.05, 9.96, 1.89], "Hf36": [8.76, 1.84, 7.6], "O37": [9.69, 5.17, 2.56], "O38": [3.11, 9.21, 5.15], "O39": [9.78, 5.43, 5.28], "O40": [1.72, 8.12, 3.36], "O41": [7.88, 0.41, 6.14], "O42": [3.01, 9.28, 1.21], "O43": [3.91, 9.16, 9.28], "O44": [-0.02, 0.03, 1.91], "O45": [1.46, 3.71, 9.03], "O46": [4.67, 6.93, 7.61], "O47": [5.22, 1.12, 5.49], "O48": [6.82, 5.11, 8.75], "O49": [8.09, 9.11, 1.48], "O50": [5.84, 8.35, 2.53], "O51": [0.67, 3.43, 5.29], "O52": [7.43, 2.56, 8.99], "O53": [6.85, 9.63, 4.55], "O54": [2.89, 4.73, 4.82], "O55": [10.83, 1.2, 7.48], "O56": [6.56, 8.44, 6.69], "O57": [8.64, 3.49, 0.59], "O58": [6.64, 10.46, 8.54], "O59": [4.18, 3.32, 2.84], "O60": [8.41, 6.46, 7.53], "O61": [6.31, 1.42, 3.07], "O62": [10.65, 7.96, 8.67], "O63": [4.65, 7.15, 4.48], "O64": [10.56, 7.67, 1.81], "O65": [8.84, 0.55, 0.82], "O66": [4.28, 10.51, 7.26], "O67": [7.81, 4.04, 4.18], "O68": [8.43, 6.07, 0.42], "O69": [6.09, 5.48, 1.71], "O70": [6.28, 10.68, 0.41], "O71": [13.85, 1.58, 2.38], "O72": [8.97, 2.56, 2.78], "O73": [8.68, 7.77, 5.19], "O74": [9.27, 3.87, 7.57], "O75": [4.69, 10.48, 3.01], "O76": [0.48, 5.53, 3.71], "O77": [0.31, 5.68, 7.47], "O78": [3.1, 5.57, 10.33], "O79": [8.67, 10.98, 3.39], "O80": [-0.68, 5.29, -0.74], "O81": [1.95, 1.55, 7.47], "O82": [4.43, 3.86, 7.11], "O83": [10.03, 2.55, 9.59], "O84": [2.17, 4.61, 1.87], "O85": [4.95, 3.51, 10.67], "O86": [4.87, 1.65, 8.45], "O87": [10.4, 9.15, 3.78], "O88": [9.76, 2.22, 5.3], "O89": [2.78, 1.97, 4.98], "O90": [3.51, 6.84, 1.9], "O91": [2.57, 6.8, 6.28], "O92": [0.65, 10.94, 4.84], "O93": [10.21, 9.42, -0.15], "O94": [1.0, 6.91, 0.3], "O95": [5.38, 7.29, 10.3], "O96": [8.98, 0.03, 8.69], "O97": [7.32, 2.83, 6.29], "O98": [11.37, 7.46, 5.24], "O99": [12.01, 2.19, 11.05], "O100": [2.2, 7.41, 8.86], "O101": [10.13, 9.39, 6.61], "O102": [0.15, 2.76, 2.81], "O103": [7.8, 8.15, 9.74], "O104": [3.03, 0.9, 10.38], "O105": [7.86, 6.76, 3.06], "O106": [1.33, 9.34, 7.2], "O107": [0.72, -0.22, 9.83], "O108": [6.39, 5.84, 5.77], "Ag109": [5.56, 1.5, 1.45]}}, "gap_in_hse06_ev": 5.61, "gap_in_r2scan_ev": 4.49, "levels": [{"charges": "+3/+2", "above_valence_edge_in_hse06_ev": 1.83, "below_conduction_edge_in_hse06_ev": 3.78, "above_valence_edge_in_r2scan_ev": 0.79, "notes_on_hse06": ["Here a carrier lies mainly on the film's atoms beyond the defect's first neighbours at charge +3, in a trap that the film has anyway or that the defect made."]}, {"charges": "+2/+1", "above_valence_edge_in_hse06_ev": 0.76, "below_conduction_edge_in_hse06_ev": 4.86, "above_valence_edge_in_r2scan_ev": 0.22}, {"charges": "+1/0", "above_valence_edge_in_hse06_ev": 4.66, "below_conduction_edge_in_hse06_ev": 0.95, "above_valence_edge_in_r2scan_ev": 3.85}, {"charges": "0/−1", "above_valence_edge_in_hse06_ev": 4.15, "below_conduction_edge_in_hse06_ev": 1.46, "above_valence_edge_in_r2scan_ev": 3.28}, {"charges": "+3/+1", "above_valence_edge_in_hse06_ev": 1.29, "below_conduction_edge_in_hse06_ev": 4.32, "above_valence_edge_in_r2scan_ev": 0.5, "notes_on_hse06": ["Here a carrier lies mainly on the film's atoms beyond the defect's first neighbours at charge +3, in a trap that the film has anyway or that the defect made."]}, {"charges": "+1/−1", "above_valence_edge_in_hse06_ev": 4.41, "below_conduction_edge_in_hse06_ev": 1.21, "above_valence_edge_in_r2scan_ev": 3.57}], "vertical_levels": [{"from_charge": "+2", "to_charge": "+1", "above_valence_edge_in_hse06_ev": 2.18, "below_conduction_edge_in_hse06_ev": 3.43}, {"from_charge": "+1", "to_charge": "+2", "above_valence_edge_in_hse06_ev": -0.32, "below_conduction_edge_in_hse06_ev": 5.93, "notes_on_hse06": ["Here it lies within the valence band."]}, {"from_charge": "0", "to_charge": "+1", "above_valence_edge_in_hse06_ev": 3.55, "below_conduction_edge_in_hse06_ev": 2.06}, {"from_charge": "0", "to_charge": "−1", "above_valence_edge_in_hse06_ev": 5.6, "below_conduction_edge_in_hse06_ev": 0.01}, {"from_charge": "−1", "to_charge": "0", "above_valence_edge_in_hse06_ev": 2.71, "below_conduction_edge_in_hse06_ev": 2.9}], "u_by_charge_in_hse06_ev": {"+1": 3.91, "0": -0.51}, "states_in_hse06": [{"charge": "+3", "unpaired_electrons": 0, "carriers": "some trapped elsewhere in the film", "lowest_of_the_charges_tried_at_fermi_levels": "below 1.29 eV", "formation_energy_in_r2scan_ev": -2.21, "correction_included_in_hse06_ev": 1.57, "bonds_of_the_added_Ag": "O at 2.22, O at 2.35, O at 2.50, O at 2.55, O at 2.56 Å", "new_bonds_between_anions": ["O83–O99 at 1.47 Å"], "trapped_pairs": [{"what": "two holes, in a new bond", "mainly_on": [{"atom": "O83", "from_the_added_atom_angstrom": 4.4, "bonds": "O at 1.47, Hf at 2.17, Hf at 2.20, Hf at 2.70 Å"}, {"atom": "O99", "from_the_added_atom_angstrom": 5.3, "bonds": "O at 1.47, Hf at 2.12, Hf at 2.18 Å"}]}], "other_minima": [{"uncorrected_energy_over_this_in_hse06_ev": 0.96, "unpaired_electrons": 2, "carriers": "on or beside the defect"}, {"uncorrected_energy_over_this_in_hse06_ev": 1.15, "unpaired_electrons": 0, "carriers": "on or beside the defect"}, {"uncorrected_energy_over_this_in_hse06_ev": 1.3, "unpaired_electrons": 0}], "unpaired_electrons_tried_in_either_method": [0, 2], "starts": {"HSE06": 4, "r²SCAN": 29}, "largest_force_ev_per_angstrom": 0.016, "relaxed_positions_of_atoms_that_moved_over_0.15_angstrom": {"Hf2": [10.24, 7.35, -0.13], "Hf6": [1.16, 1.79, 9.1], "Hf9": [4.19, 1.39, 3.54], "Hf18": [8.77, 4.51, 9.46], "Hf23": [1.19, 5.39, 5.8], "Hf24": [7.98, 4.67, 2.13], "Hf27": [10.15, 2.1, 1.19], "Hf28": [1.88, 0.06, 1.0], "Hf29": [3.72, 2.43, 6.53], "Hf30": [4.45, 0.0, 9.37], "O43": [3.65, 9.25, 9.39], "O45": [1.67, 3.67, 8.79], "O46": [4.7, 7.09, 7.58], "O47": [5.05, 1.27, 5.48], "O54": [2.99, 4.34, 5.36], "O56": [6.71, 8.55, 6.73], "O58": [6.6, 10.69, 8.51], "O60": [8.51, 6.38, 7.64], "O66": [4.34, 10.26, 7.32], "O71": [13.82, 1.66, 2.12], "O76": [0.75, 5.33, 3.78], "O81": [2.1, 1.5, 7.29], "O82": [4.71, 4.11, 7.23], "O83": [10.57, 2.54, 9.86], "O86": [4.67, 1.75, 8.24], "O89": [2.61, 1.83, 4.82], "O92": [0.54, 10.83, 4.78], "O99": [11.68, 2.71, 10.81], "O103": [7.66, 8.25, 9.69], "O104": [2.82, 0.99, 10.19], "O108": [6.48, 5.95, 5.89], "Ag109": [6.69, 2.11, 0.88]}}, {"charge": "+2", "unpaired_electrons": 1, "carriers": "on or beside the defect", "formation_energy_in_r2scan_ev": -1.42, "correction_included_in_hse06_ev": 0.94, "bonds_of_the_added_Ag": "O at 2.13, O at 2.19, O at 2.24, O at 2.28, O at 2.54 Å", "atoms_with_most_spin": [{"atom": "Ag109", "spin": 0.47}, {"atom": "O65", "spin": 0.19, "from_the_added_atom_angstrom": 2.2, "bonds": "Hf at 2.13, Hf at 2.17, Ag at 2.19, Hf at 2.30 Å"}, {"atom": "O57", "spin": 0.13, "from_the_added_atom_angstrom": 2.1, "bonds": "Hf at 2.03, Hf at 2.06, Ag at 2.13, Hf at 2.43 Å"}], "other_minima": [{"uncorrected_energy_over_this_in_hse06_ev": 0.12, "unpaired_electrons": 1}], "unpaired_electrons_tried_in_either_method": [1], "starts": {"HSE06": 4, "r²SCAN": 19}, "largest_force_ev_per_angstrom": 0.028, "relaxed_positions_of_atoms_that_moved_over_0.15_angstrom": {"O57": [8.4, 3.51, 0.58], "O65": [8.74, 0.65, 0.74], "O70": [6.31, 10.85, 0.4], "O85": [5.13, 3.4, 10.78], "Ag109": [6.97, 1.93, 0.61]}}, {"charge": "+1", "unpaired_electrons": 0, "carriers": "on or beside the defect", "lowest_of_the_charges_tried_at_fermi_levels": "above 1.29 eV and below 4.41 eV", "formation_energy_in_r2scan_ev": -1.2, "correction_included_in_hse06_ev": 0.37, "bonds_of_the_added_Ag": "O at 2.27, O at 2.36, O at 2.44, O at 2.47 Å", "unpaired_electrons_tried_in_either_method": [0, 2], "starts": {"HSE06": 1, "r²SCAN": 13}, "largest_force_ev_per_angstrom": 0.013, "relaxed_positions_of_atoms_that_moved_over_0.15_angstrom": {"Ag109": [6.6, 2.11, 0.83]}}, {"charge": "0", "unpaired_electrons": 1, "carriers": "on or beside the defect", "formation_energy_in_r2scan_ev": 2.65, "bonds_of_the_added_Ag": "O at 2.40, O at 2.45, Hf at 2.93 Å", "atoms_with_most_spin": [{"atom": "Ag109", "spin": 0.33}, {"atom": "Hf24", "spin": 0.24, "from_the_added_atom_angstrom": 2.9, "bonds": "O at 2.00, O at 2.05, O at 2.08, O at 2.15, O at 2.34, O at 2.38, O at 2.49, Ag at 2.93 Å"}], "unpaired_electrons_tried_in_either_method": [1], "starts": {"HSE06": 1, "r²SCAN": 14}, "largest_force_ev_per_angstrom": 0.013, "relaxed_positions_of_atoms_that_moved_over_0.15_angstrom": {"O57": [8.87, 3.58, 0.64], "O61": [6.29, 1.32, 3.19], "O85": [4.75, 3.6, 10.48], "Ag109": [6.53, 2.24, 0.93]}}, {"charge": "−1", "unpaired_electrons": 0, "carriers": "on or beside the defect", "lowest_of_the_charges_tried_at_fermi_levels": "above 4.41 eV", "formation_energy_in_r2scan_ev": 5.93, "correction_included_in_hse06_ev": -0.2, "bonds_of_the_added_Ag": "O at 2.42, Hf at 2.84, Hf at 2.90, Hf at 3.01 Å", "unpaired_electrons_tried_in_either_method": [0], "starts": {"HSE06": 1, "r²SCAN": 18}, "largest_force_ev_per_angstrom": 0.011, "relaxed_positions_of_atoms_that_moved_over_0.15_angstrom": {"Hf24": [7.89, 4.72, 2.08], "Hf30": [4.62, -0.16, 9.64], "Hf32": [6.83, 7.52, 0.95], "O61": [6.31, 1.4, 3.22], "O65": [9.01, 0.57, 0.79], "O70": [6.09, 9.59, 0.39], "O95": [5.35, 7.08, 10.18], "Ag109": [6.4, 1.61, 0.62]}}]}